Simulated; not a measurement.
{"formula": "Zn(H2SO4)2(HSO4)2", "space_group": "P2_1/c", "property": "electric field gradients and quadrupole couplings", "method": {"name": "r²SCAN+rVV10", "program": "dft", "known_error": "In our tests on 74 crystals, 83 quadrupole couplings of various elements lay typically 10% from the measured ones, and within 25% four times in five, though small ones can be far off."}, "notes": ["The gradients are for atoms at rest. Vzz is the tensor's principal value of largest size. A coupling is the size of eQVzz/h, for the isotope's tabulated quadrupole moment Q (Stone, IAEA, INDC(NDS)-0833, 2021). A site's number counts its element's sites in the structure's order.", "Our tests had no ²H. Where water or a CH₃, NH₃ or NH₄ group turns, a measured coupling is an average, and can be far smaller.", "The remaining notes are on the crystal's structure and ground state.", "The gap in r²SCAN+rVV10 is typically 20 to 30% too narrow, by our tests."], "caution": "Some of these results are doubtful; see the notes after them.", "structure": {"cell": {"a": 4.983, "b": 15.278, "c": 7.689, "beta": 104.29}, "sites": [["Zn", "2a", 0, 0, 0], ["H", "4e", 0.1707, 0.2308, 0.7989], ["H", "4e", 0.2811, 0.5257, 0.0963], ["H", "4e", 0.4421, 0.7385, 0.8622], ["S", "4e", 0.1361, 0.6666, 0.2484], ["S", "4e", 0.4232, 0.0853, 0.7611], ["O", "4e", 0.0274, 0.1079, 0.1729], ["O", "4e", 0.0503, 0.2357, 0.3656], ["O", "4e", 0.2691, 0.0398, 0.5848], ["O", "4e", 0.2833, 0.5639, 0.7041], ["O", "4e", 0.2964, 0.6289, 0.135], ["O", "4e", 0.3023, 0.0596, 0.9068], ["O", "4e", 0.3236, 0.7162, 0.4056], ["O", "4e", 0.3726, 0.1787, 0.717]], "relaxed_in": "r²SCAN+rVV10", "starting_structure": "a calculated one from the Materials Project"}, "values": {"sites": {"Zn": {"Vzz_1e21_V_per_m2": 1.61, "asymmetry": 0.64, "Vzz_axis": "towards a neighbouring O", "isotope": "67Zn", "quadrupole_coupling_size_MHz": 4.74, "highest_NQR_line_MHz": 1.33}, "H1": {"Vzz_1e21_V_per_m2": 2.31, "asymmetry": 0.16, "isotope": "2H", "quadrupole_coupling_size_MHz": 0.159, "highest_NQR_line_MHz": 0.126}, "H2": {"Vzz_1e21_V_per_m2": 2.69, "asymmetry": 0.15, "isotope": "2H", "quadrupole_coupling_size_MHz": 0.186, "highest_NQR_line_MHz": 0.146}, "H3": {"Vzz_1e21_V_per_m2": 2.3, "asymmetry": 0.15, "isotope": "2H", "quadrupole_coupling_size_MHz": 0.159, "highest_NQR_line_MHz": 0.125}, "S1": {"Vzz_1e21_V_per_m2": 4.21, "asymmetry": 0.9, "isotope": "33S", "quadrupole_coupling_size_MHz": 7.07, "highest_NQR_line_MHz": 3.98}, "S2": {"Vzz_1e21_V_per_m2": 3.15, "asymmetry": 0.29, "isotope": "33S", "quadrupole_coupling_size_MHz": 5.28, "highest_NQR_line_MHz": 2.68}, "O1": {"Vzz_1e21_V_per_m2": 13.7, "asymmetry": 0.15, "isotope": "17O", "quadrupole_coupling_size_MHz": 8.45, "highest_NQR_line_MHz": 2.53}, "O2": {"Vzz_1e21_V_per_m2": 15.1, "asymmetry": 0.71, "isotope": "17O", "quadrupole_coupling_size_MHz": 9.36, "highest_NQR_line_MHz": 2.6}, "O3": {"Vzz_1e21_V_per_m2": 14.9, "asymmetry": 0.86, "isotope": "17O", "quadrupole_coupling_size_MHz": 9.24, "highest_NQR_line_MHz": 2.5}, "O4": {"Vzz_1e21_V_per_m2": 13.8, "asymmetry": 0.1, "isotope": "17O", "quadrupole_coupling_size_MHz": 8.51, "highest_NQR_line_MHz": 2.55}, "O5": {"Vzz_1e21_V_per_m2": 12.8, "asymmetry": 0.13, "isotope": "17O", "quadrupole_coupling_size_MHz": 7.94, "highest_NQR_line_MHz": 2.37}, "O6": {"Vzz_1e21_V_per_m2": 14.4, "asymmetry": 0.16, "isotope": "17O", "quadrupole_coupling_size_MHz": 8.89, "highest_NQR_line_MHz": 2.65}, "O7": {"Vzz_1e21_V_per_m2": 14.8, "asymmetry": 0.76, "isotope": "17O", "quadrupole_coupling_size_MHz": 9.18, "highest_NQR_line_MHz": 2.53}, "O8": {"Vzz_1e21_V_per_m2": 13.9, "asymmetry": 0.31, "isotope": "17O", "quadrupole_coupling_size_MHz": 8.6, "highest_NQR_line_MHz": 2.53}}}, "ground_state": {"method": "r²SCAN+rVV10", "program": "dft", "energy_above_hull_meV_per_atom": 0, "magnetic_order": "none"}, "notes_on_the_results": {"notes": ["Where the asymmetry is near 1, Vzz's sign and axis say little."]}, "run_times": {"this_property": ["r²SCAN+rVV10 single point with electric field gradients (54 atoms, 72 k-points): 27 s on 16 vCPUs (AMD EPYC)."]}}